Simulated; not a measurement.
{"formula": "Co3Al2B2", "space_group": "Cmmm", "property": "relaxed structure and formation energy", "method": {"name": "r²SCAN", "program": "dft", "known_error": "On magnetic metals in our tests, it missed measured formation enthalpies by 0.08 eV per atom and volumes by 2% on average. Its competing phases and elements may have used one too. Put on one zero, their energies agreed within 0.13 meV per atom in nine of ten, but about one magnetic run in fifty ended in another state."}, "notes": ["A learned potential took the relaxation's first steps, and DFT finished it. No distortion of lower symmetry was looked for, except any that an order of spins or orbitals brings, so the crystal may be unstable against one.", "The hull is built from a list of measured and predicted phases of these elements, in the same method. Most of those were relaxed by a learned potential and then loosely by DFT, which in a few left the potential's cell as it was.", "In our tests the cohesive energies of 22 transition metals missed by 0.4 eV per atom on average, and a compound carries its elements' errors in proportion.", "The states at the Fermi level are averaged over about 0.1 eV.", "A label such as Co1 counts that element's sites, in the structure's order.", "Our list of phases has no other structure of this formula, so none was compared.", "r²SCAN puts the magnetic metals Cr, Fe and Co too low in energy beside many of their compounds, so one that has been made can seem unstable, most of all where that element is among its competing phases. In our tests, the formation energies of CoSb, Co₂P, Zr₂Co, HfCo₂, FeGe, FeSi and Cr₃Si lay about 0.1 to 0.2 eV per atom above measured ones, but those of Pt's alloys with Cr or Fe (CrPt₃, FePt, FePt₃ and Fe₃Pt) lay about as far below.", "r²SCAN can give a metal moments that are too large, or that the real one lacks, and can choose the wrong order."], "values": {"formation_energy_eV_per_atom": -0.343, "energy_above_hull_meV_per_atom": 46, "cohesive_energy_eV_per_atom": 5.16, "band_gap_eV": 0.0, "states_at_fermi_level_per_eV_per_atom": 0.29, "unenhanced_sommerfeld_coefficient_mJ_per_K2_per_mol_of_atoms": 0.69, "density_g_per_cm3": 6.2, "volume_Å3_per_atom": 9.66, "magnetic_order": "ferromagnetic", "kind_of_order_is_decided_in_this_method": true, "net_moment_μB_per_formula_unit": 2.23, "dimensions_of_bonding": 3, "is_polar": false, "nearest_neighbours_Å": {"B–B": 1.76, "Co–B": 2.12, "Al–B": 2.29, "Co–Al": 2.44}, "neighbours": {"Co1": "8 Al at 2.44 Å and 2 Co at 2.76 Å", "Co2": "6 B (2 at 2.12 and 4 at 2.13 Å), 4 Al at 2.61 Å and 4 Co (2 at 2.69 and 2 at 2.76 Å)", "Al": "1 B at 2.29 Å, 8 Co (4 at 2.44 and 4 at 2.61 Å) and 3 Al (1 at 2.72 and 2 at 2.76 Å)", "B": "2 B at 1.76 Å (114° apart), 6 Co (2 at 2.12 and 4 at 2.13 Å) and 1 Al at 2.29 Å"}, "lowest_mixture_of_other_formulas": [{"formula": "CoAl", "space_group": "Pm-3m", "share_of_atoms": 0.571, "formation_energy_eV_per_atom": -0.537, "structure_is_from": "the Materials Project"}, {"formula": "CoB", "space_group": "Pnma", "share_of_atoms": 0.286, "formation_energy_eV_per_atom": -0.287, "structure_is_from": "the Materials Project"}, {"formula": "B", "share_of_atoms": 0.143}], "energy_above_that_mixture_meV_per_atom": 46}, "structure": {"cell": {"a": 2.96, "b": 16.533, "c": 2.763}, "sites": [["Co", "2a", 0, 0, 0], ["Co", "4i", 0, 0.1819, 0], ["Al", "4j", 0, 0.4176, 0.5], ["B", "4j", 0, 0.279, 0.5]], "relaxed_in": "r²SCAN", "before_relaxation": {"source": "a calculated one, made by putting other elements into a structure from the Materials Project or the Crystallography Open Database and relaxing it with the learned potential PET-OMat", "space_group": "Cmmm", "cell": {"a": 2.947, "b": 16.881, "c": 2.764}, "sites": [["Co", "2a", 0, 0, 0], ["Co", "4i", 0, 0.183, 0], ["Al", "4j", 0, 0.4156, 0.5], ["B", "4j", 0, 0.2787, 0.5]]}}, "notes_on_the_results": {"notes": ["The formation energy is relative to ferromagnetic fcc Co (lower in r²SCAN than its usual form), fcc Al and α-rhombohedral B.", "The relaxed crystal is itself among the listed phases, one from Alexandria.", "Its electrons could fill whole bands, but these overlap the next by at least 1.85 eV."]}, "run_times": {"relaxation_and_ground_state": ["r²SCAN single point, 9 runs: from 4 s (7 atoms, 528 k-points, light settings) to 76 s (14 atoms, 960 k-points, spin-polarised) on 4 vCPUs, summing to 2.5 min.", "r²SCAN single point, 3 runs (spin-polarised): from 7 s (7 atoms, 1,248 k-points) to 65 s (28 atoms, 480 k-points) on 16 vCPUs, summing to 89 s.", "r²SCAN single point, 2 runs (spin-polarised): 3 s (28 atoms, 144 k-points, light settings) and 4 s (14 atoms, 960 k-points) on one H100 GPU.", "r²SCAN relaxation, 4 runs (spin-polarised): from 8 s (7 atoms, 640 k-points, 6 steps) to 26 s (14 atoms, 960 k-points, 4 steps) on 16 vCPUs, summing to 77 s.", "r²SCAN relaxation, 2 runs (14 atoms, spin-polarised, 7 steps): 4 s (308 k-points) and 4 s (324 k-points) on one H100 GPU.", "r²SCAN single point, 5 runs (14 atoms, spin-polarised, light settings): from 35 s (288 k-points) to 3.8 min (264 k-points) on 4 vCPUs, summing to 11 min.", "r²SCAN single point with band energies (7 atoms, 1,920 k-points, bands at 511 k-points, spin-polarised): 13 s on 16 vCPUs (AMD EPYC).", "Together these used 1.7 vCPU-hours and 15 s of an H100."]}}